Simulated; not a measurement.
{"formula": "Cs2SeCl6", "space_group": "Fm-3m", "property": "phonon spectrum", "method": {"name": "harmonic phonons by finite displacements in r²SCAN+rVV10", "program": "The DFT code for the forces and phonopy 4.13 for the interpolation, with our own scripts for the force constants and sums", "known_error": "In our tests of r²SCAN on insulators without moments, the highest optical frequency at Γ, without any longitudinal shift, was typically 1.3% from the measured one (91 crystals) and the entropy at 298 K 1.2% (62), with nine in ten within about 6 and 4%, but one soft polar mode was 30% too low."}, "notes": ["The force constants are from frozen waves at 6 distinct wavevectors, on a superlattice that is at least 20 Å across.", "The LO–TO splitting is from Born charges and ε∞ found by perturbation theory with r²SCAN.", "The optical frequencies at Γ are without the shift of the longitudinal modes.", "The sums over the modes are given whether or not the crystal survives to each temperature, and leave out anharmonicity and thermal expansion.", "An instability between the calculated wavevectors could be missed, as could a weak one to a uniform strain.", "The Debye temperature is that of a Debye spectrum with the same mean frequency, and can lie far from the usual one, which rests on the sound waves.", "The dispersion's lines are in the reciprocal axes of the conventional cell, and run from Γ up to the wave that doubles the primitive cell. A point with * is interpolated, which is least sure for the lowest branches, and can make a real mode imaginary. At ζ = 0 the longitudinal modes have their shift for that direction.", "The remaining notes are on the crystal's structure and ground state.", "The gap of a halide in r²SCAN+rVV10 is typically 25 to 35% too narrow, by our tests."], "structure": {"cell": {"a": 10.204}, "sites": [["Cs", "8c", 0.25, 0.25, 0.25], ["Se", "4a", 0, 0, 0], ["Cl", "24e", 0.2373, 0, 0]], "relaxed_in": "r²SCAN+rVV10", "starting_structure": "a measured one from the Crystallography Open Database"}, "values": {"has_imaginary_modes": false, "highest_frequency_cm-1": 309, "optical_frequencies_at_gamma_cm-1": [56, 56, 56, 75, 75, 75, 76, 76, 76, 126, 126, 126, 156, 156, 156, 163, 163, 163, 230, 230, 258, 258, 258, 278], "highest_longitudinal_frequency_at_gamma_cm-1": 309, "frequencies_at_zone_boundary_cm-1": {"L": [31, 31, 50, 50, 57, 68, 72, 72, 72, 81, 87, 87, 123, 130, 130, 150, 150, 161, 161, 161, 163, 235, 235, 237, 237, 275, 307], "X": [43, 43, 48, 48, 57, 71, 71, 71, 73, 78, 92, 92, 128, 128, 128, 152, 155, 155, 158, 158, 165, 231, 243, 255, 255, 266, 274]}, "dispersion_cm-1": {"(ζ, 0, 0)": {"ζ = 0": [0, 0, 0, 56, 56, 56, 75, 75, 76, 76, 76, 87, 126, 126, 126, 156, 156, 157, 163, 163, 163, 230, 230, 258, 258, 278, 309], "ζ = 1/2": [27, 27, 42, 54, 54, 57, 72, 72, 77, 85, 85, 85, 127, 127, 127, 155, 156, 156, 161, 161, 164, 231, 235, 257, 257, 276, 291], "ζ = 1": [43, 43, 48, 48, 57, 71, 71, 71, 73, 78, 92, 92, 128, 128, 128, 152, 155, 155, 158, 158, 165, 231, 243, 255, 255, 266, 274]}, "(ζ, ζ, 0)": {"ζ = 0": [0, 0, 0, 56, 56, 56, 75, 75, 76, 76, 76, 87, 126, 126, 126, 156, 156, 157, 163, 163, 163, 230, 230, 258, 258, 278, 309], "ζ = 1/2": [30, 40, 50, 52, 53, 59, 70, 73, 79, 83, 86, 87, 125, 127, 130, 150, 155, 158, 161, 161, 162, 233, 235, 237, 258, 275, 295], "ζ = 1": [43, 43, 48, 48, 57, 71, 71, 71, 73, 78, 92, 92, 128, 128, 128, 152, 155, 155, 158, 158, 165, 231, 243, 255, 255, 266, 274]}, "(ζ, ζ, ζ)": {"ζ = 0": [0, 0, 0, 56, 56, 56, 75, 75, 76, 76, 76, 87, 126, 126, 126, 156, 156, 157, 163, 163, 163, 230, 230, 258, 258, 278, 309], "ζ = 1/4*": [21, 21, 39, 54, 54, 57, 73, 73, 78, 83, 83, 84, 125, 128, 128, 154, 154, 159, 162, 162, 163, 231, 231, 250, 250, 277, 308], "ζ = 1/2": [31, 31, 50, 50, 57, 68, 72, 72, 72, 81, 87, 87, 123, 130, 130, 150, 150, 161, 161, 161, 163, 235, 235, 237, 237, 275, 307]}}, "density_of_states": {"bin_width_cm-1": 20, "percent_of_modes": [0, 5, 14, 14, 11, 0, 11, 13, 9, 0, 0, 8, 6, 5, 2, 1]}, "mean_frequency_cm-1": 134, "mean_frequency_by_element_cm-1": {"Cs": 58, "Se": 186, "Cl": 151}, "debye_temperature_of_the_mean_frequency_K": 257, "widest_gap_cm-1": 65, "branch_groups": [{"branches": 12, "range_cm-1": [0, 92], "kinetic_energy_percent": {"Cs": 49, "Cl": 42}}, {"branches": 3, "range_cm-1": [123, 130], "kinetic_energy_percent": {"Cl": 99}}, {"branches": 6, "range_cm-1": [150, 165], "kinetic_energy_percent": {"Cl": 96}}, {"branches": 6, "range_cm-1": [230, 309], "kinetic_energy_percent": {"Cl": 70, "Se": 30}}], "zero_point_energy_meV_per_atom": 25.0, "vibrational_free_energy_meV_per_atom": {"50 K": 24, "100 K": 17, "200 K": -9, "298 K": -46, "600 K": -204, "1000 K": -472}, "vibrational_entropy_J_per_K_mol_atoms": {"50 K": 7.2, "100 K": 17.3, "200 K": 31.6, "298 K": 40.9, "600 K": 58.0, "1000 K": 70.6}, "isochoric_heat_capacity_J_per_K_mol_atoms": {"50 K": 10.8, "100 K": 18.1, "200 K": 22.7, "298 K": 23.8, "600 K": 24.7, "1000 K": 24.8}, "isochoric_specific_heat_at_298_K_J_per_g_K": 0.385, "mean_on_site_force_constant_N_per_m": {"Cs": 30, "Se": 204, "Cl": 57}, "rms_displacement_along_one_axis_at_298_K_Å": {"Cs": 0.155, "Se": 0.128, "Cl": 0.154}, "rms_displacement_along_one_axis_at_0_K_Å": {"Cs": 0.05, "Se": 0.045, "Cl": 0.064}}, "ground_state": {"method": "r²SCAN+rVV10", "program": "dft", "energy_above_hull_meV_per_atom": 0, "magnetic_order": "none"}, "notes_on_the_results": {"notes": ["The zone's boundary is listed only where a wave doubles the cell. The softest mode there has 51% of its kinetic energy on Cs, 33% on Cl and 16% on Se, and moves the atoms mostly across the wavevector."]}, "run_times": {"this_property": ["r²SCAN+rVV10 single point, 5 runs (9 atoms, 4×4×4 k-mesh): 8 to 21 s each on 4 vCPUs (AMD EPYC), summing to 86 s.", "r²SCAN+rVV10 single point, 18 runs: from 11 s (18 atoms, 32 k-points) to 23 s (36 atoms, 16 k-points) on 16 vCPUs (AMD EPYC), summing to 4.8 min.", "r²SCAN DFPT permittivity and Born charges with their ground state (9 atoms, 4×4×4 k-mesh, further k-points of its own for the field's response): 22 s on 4 vCPUs (AMD EPYC).", "phonopy, phonon spectrum and thermal properties from given force constants (9 atoms): 2 s on 4 vCPUs (Intel Xeon).", "phonopy, phonon density of states from given force constants (9 atoms): 2 s on 4 vCPUs (Intel Xeon).", "phonopy, phonon dispersion from given force constants (9 atoms): 2 s on 4 vCPUs (Intel Xeon).", "Together these used 84 vCPU-minutes."]}}